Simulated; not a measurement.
{"formula": "BaCa2Y6O12", "space_group": "P-6", "property": "second-order optical susceptibility", "method": {"name": "r²SCAN perturbation theory to third order, for the electrons at low frequency with the ions held", "program": "The DFT code, with our own scripts for the figures over directions", "known_error": "In our tests on 17 crystals with gaps over 1.5 eV in r²SCAN, a main entry was typically 15% from the one measured with infrared light and at worst 3 times it, in NaNO₂, and small entries were far rougher."}, "notes": ["The response has local fields but no excitons, and keeps r²SCAN's own gap, which is about 3.6 eV on its k-mesh, though a mesh can miss the band edges.", "d is half of χ⁽²⁾, in Voigt's notation with x along a and z along c. Symmetry, and Kleinman's at low frequency, gives the entries that aren't listed, and all change sign in the inverted crystal.", "A powder's d is Kurtz and Perry's root mean square over orientations, which ignores phase matching. The largest d is a size, without its sign.", "Miller's ratio is the powder's d over the cube of the mean linear susceptibility.", "The remaining notes are on the crystal's structure and ground state.", "The gap in r²SCAN is typically 20 to 30% too narrow, by our tests."], "structure": {"cell": {"a": 10.207, "c": 3.379}, "sites": [["Ba", "1a", 0, 0, 0], ["Ca", "1c", "1/3", "2/3", 0], ["Ca", "1f", "2/3", "1/3", 0.5], ["Y", "3j", 0.0008, 0.3481, 0], ["Y", "3k", 0.3471, 0.3467, 0.5], ["O", "3j", 0.1125, 0.8051, 0], ["O", "3j", 0.5288, 0.3922, 0], ["O", "3k", 0.1315, 0.5261, 0.5], ["O", "3k", 0.2777, 0.0985, 0.5]], "relaxed_in": "r²SCAN", "starting_structure": "a calculated one from the Materials Project"}, "values": {"powder_d_pm_per_V": 0.16, "largest_d_with_pump_and_harmonic_polarised_alike_pm_per_V": 0.23, "light_polarised_for_that_d": "at θ = 90° from z and φ = 7° from x", "d_pm_per_V": {"d11": 0.21, "d22": -0.09}, "refractive_indices_for_light_polarised": {"across c": 1.969, "along c": 2.001}, "miller_ratio_pm_per_V": 0.006}, "ground_state": {"method": "r²SCAN", "program": "dft", "energy_above_hull_meV_per_atom": 39, "magnetic_order": "none"}, "run_times": {"this_property": ["r²SCAN DFPT Raman tensors and χ⁽²⁾ with their ground state (21 atoms, 20 k-points, 72-point k-mesh for the density and further k-points of its own for the field's response): 2.1 min on 16 vCPUs (Intel Xeon)."]}}